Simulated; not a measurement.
{"molecule": "Ta(NtBu)Br3", "what": "How tribromo(tert-butylimido)tantalum ionises, takes up an electron and breaks into ions, in the gas", "formula": "C4H9Br3NTa", "ligands": {"NtBu": "tert-butylimido"}, "about": "Each species is calculated as one molecule in vacuum, in its lowest form found. Molecules are chosen to fill series, and some have never been made.", "series": ["The ions of M(NtBu)Br3, in the gas", "The ions of TaBr3X (X doubly bound), in the gas", "The ions of Ta(NtBu)X3, in the gas", "The ions of Ta(NtBu)Brₙ, in the gas", "Ions by the loss of NtBu from M(NtBu)Br3, in the gas", "Ions by the loss of X from TaBr3X (X doubly bound), in the gas", "Ions by the loss of NtBu from Ta(NtBu)X3, in the gas", "Ions by the loss of NtBu from Ta(NtBu)Brₙ, in the gas", "Ions by the loss of Br from M(NtBu)Br3, in the gas", "Ions by the loss of Br from TaBr3X (X doubly bound), in the gas", "Ions by the loss of X from Ta(NtBu)X3, in the gas", "Ions by the loss of Br from Ta(NtBu)Brₙ, in the gas"], "method": {"program": "PySCF 2.15.1, with density fitting. Our own code converges most of its orbitals, by direct minimisation, moves the atoms, and does some of its sums in a faster order.", "structures": "Relaxed in ωB97X-D3(BJ) and def2-TZVP (def2-SVP on C and H past 12 atoms), with core potentials beyond Kr, and with diffuse s and p functions for an anion. Differences of its forces gave the harmonic vibrations. Hirshfeld's charges and spins rest on spherical, spin-restricted Hartree–Fock atoms in their ground configurations, with fractional fillings.", "search": "A neutral's shapes, conformers and spins were searched with the learned potential OrbMol-v2, and then with DFT. Each ion was relaxed in its likely spins, first in def2-SVP, from the neutral's structure, from forms that the potential proposed and, with up to 8 atoms, from stretched and bent ones. It's the lowest form that any start reached, even if its bonds changed. Other isomers weren't searched for, and may lie lower.", "energies": "Differences of single points on those structures, with all electrons and scalar relativity (X2C), in x2c-TZVPPall with diffuse s, p and d functions (on H, x2c-TZVPall with a diffuse s). Each electronic state is the lowest found in ωB97X-D3(BJ), and the other methods start from it. Open shells are unrestricted, and so is a singlet where that was found to lower it. The main method is ωB97M-V, whose VV10 term is added after convergence, and B2GP-PLYP is a double hybrid. Each species has the spin that is lowest in ωB97M-V, unless all three other functionals put another lower. PBE0, and r²SCAN more so, tend to spread a hole or an extra electron too widely, which makes such ions too stable. An anion counts only if it holds its electron, in ωB97M-V and at its own structure, since the energy of one that doesn't depends on the basis.", "shared_terms": "Every method's value includes the same spin–orbit shift, from two-component X2C with Boettger's screening, in a split-valence basis, with 30% exact and 70% non-collinear Slater exchange, whose spin part is scaled where a transition metal's spin would otherwise change. In tests that scaling itself lowered a state by up to 0.14 eV (2% of an ionisation energy), and which states had it isn't recorded. The shift can also miss much of a degenerate level's lowering, which matters most in small radicals of heavy metals. Adiabatic values and thresholds are for 0 K, with the same unscaled zero-point energies. Vertical ones have none. An affinity is positive where the anion lies below the neutral.", "neutrals_whose_search_was_refined_in_PBE0-D3(BJ)_in_dft": ["Ta(NtBu)Br3", "TaBr3", "Ta(NtBu)Br2"]}, "checks_against_measurements": ["On 24 measured vertical ionisation energies of transition metals' compounds (d⁰ and d¹⁰ halides and oxides, metallocenes and two carbonyls), ωB97M-V is off by a mean of 0.22 eV (2.3%), which passes the limit of 5% that was set beforehand, as do its trends. It had no case like this one, so this counts as unchecked.", "On 23 measured adiabatic ionisation energies of transition metals' compounds (small oxides, carbonyls, Cp compounds and three monofluorides), ωB97M-V is off by a mean of 0.22 eV (2.9%), which passes the limit of 5% that was set beforehand, as do its trends. It had no case like this one, so this counts as unchecked.", "On 36 measured adiabatic electron affinities of transition metals' compounds (mostly oxides and carbonyls, with only two halides), ωB97M-V is off by a mean of 0.20 eV (9.8%), which passes the limit of 12% that was set beforehand, as do its trends. It had no case like this one, so this counts as unchecked.", "On 14 measured vertical detachment energies (two thirds of them of metal halides' closed-shell anions), ωB97M-V is off by a mean of 0.13 eV (2.7%), but that is too few to judge. It gave no value for 1 more. Its mean signed error is -2.0%, and its largest is 0.22 eV. Its differences between related molecules are 17% off, and 5 of the 5 that are clearly not zero have the right sign. The other methods' mean errors are PBE0-D3(BJ) 11.1% on 14, r²SCAN-D4 15.0% on 14, B2GP-PLYP-D3(BJ) 5.4% on 14, CCSD(T) 1.2% on 14.", "On 16 measured thresholds of dissociative ionisation (of halomethanes, three hydrides and three carbonyls), ωB97M-V is off by a mean of 0.25 eV (2.1%), which passes the limit of 3% that was set beforehand, as do its trends. It had no case like this one, so this counts as unchecked.", "Vertical affinities and the other thresholds have no check of their own."], "check_of_the_search": "120 of these molecules, of up to 25 atoms, were drawn at random and calculated again from other starts, with twice the search. Of 63 main-group ones, 59 kept their ionisation energies and adiabatic affinity within 0.05 eV (about 0.5% of an ionisation energy), and in 1 a value changed by over 0.2 eV or only one search found the ion. Of 57 with a transition metal, 54 kept their ionisation energies and adiabatic affinity within 0.05 eV (about 0.5% of an ionisation energy), and in none a value changed by over 0.2 eV or only one search found the ion.", "check_in_a_second_code": "Psi4 1.11 repeated ωB97M-V's single points for 56 small molecules drawn at random, from its own first guess and with no search for the electronic state. Of 99 adiabatic ionisation energies and affinities, 88 agree within 0.02 eV (about 0.2% of an ionisation energy, or 1% of an affinity), and 9 differ by over 0.1 eV. In 8 of those Psi4's total energies are the higher, as they would be if it stopped in a higher state. The median difference is 0.3 meV. ", "doubts": ["Some of these results are doubtful; see the notes after them."], "ionisation": {"vertical_ionisation_energy": {"eV": {"ωB97M-V": 9.46, "PBE0-D3(BJ)": 9.16, "r²SCAN-D4": 8.96, "B2GP-PLYP-D3(BJ)": 9.57}, "agreement": "They agree on its sign, and span 0.61 eV (6% of ωB97M-V's).", "of_which_eV": {"spin–orbit": -0.05}}, "adiabatic_ionisation_energy": {"eV": {"ωB97M-V": 9.01, "PBE0-D3(BJ)": 8.78, "r²SCAN-D4": 8.62, "B2GP-PLYP-D3(BJ)": 9.11}, "agreement": "They agree on its sign, and span 0.49 eV (5% of ωB97M-V's).", "of_which_eV": {"zero-point": -0.04, "spin–orbit": -0.02}}, "the_ion's_relaxation_from_the_neutral's_structure_in_ωB97M-V_eV": -0.44, "the_orbital_that_is_emptied_in_ωB97M-V": {"percent_on": {"N 2p": 47, "Br 4p": 24, "Ta 5d": 14, "C 2p": 12}, "rms_radius_Å": 2.1, "without_that_electron_it_is_a": "doublet"}}, "attachment": {"vertical_electron_affinity": {"eV": {"ωB97M-V": 1.14, "PBE0-D3(BJ)": 1.01, "r²SCAN-D4": 0.91, "B2GP-PLYP-D3(BJ)": 0.8}, "agreement": "They agree on its sign, and span 0.34 eV (30% of ωB97M-V's).", "of_which_eV": {"spin–orbit": 0.11}}, "adiabatic_electron_affinity": {"eV": {"ωB97M-V": 1.49, "PBE0-D3(BJ)": 1.32, "r²SCAN-D4": 1.26, "B2GP-PLYP-D3(BJ)": 1.18}, "agreement": "They agree on its sign, and span 0.31 eV (21% of ωB97M-V's).", "of_which_eV": {"zero-point": 0.04, "spin–orbit": 0.02}}, "anion's_vertical_detachment_energy": {"eV": {"ωB97M-V": 1.96, "PBE0-D3(BJ)": 1.79, "r²SCAN-D4": 1.7, "B2GP-PLYP-D3(BJ)": 1.59}, "agreement": "They agree on its sign, and span 0.37 eV (19% of ωB97M-V's).", "of_which_eV": {"spin–orbit": 0.03}}, "the_ion's_relaxation_from_the_neutral's_structure_in_ωB97M-V_eV": -0.41, "the_extra_electron's_orbital_in_the_relaxed_anion_in_ωB97M-V": {"percent_on": {"Ta 5d": 70, "Br 4p": 19, "beyond the free atoms' filled and partly filled shells": 6}, "rms_radius_Å": 1.8, "without_that_electron_it_is_a": "singlet"}}, "breaking": {"a_threshold_is": "The least energy that an electron has to bring, for two parts at rest in their lowest forms. An ion can appear later than that, since no barrier or rate of breaking is calculated, and attachment happens only at the molecule's resonances, which aren't calculated either. A negative threshold means that the step gives out energy. To break a bond into neutrals or an ion pair, an electron usually has to excite the molecule first, which can take several eV more than the energy given. Only the breaks that are listed were calculated, and another, such as one within a ligand or the loss of H2 or HX, may need less.", "breaks": [{"parts": [{"species": "TaBr3", "name": "tantalum tribromide", "spins": {"TaBr3": "triplet"}, "notes": ["Its ions weren't calculated here."]}, {"species": "NtBu", "name": "tert-butylnitrene", "spins": {"NtBu": "triplet", "NtBu⁺": "doublet", "NtBu⁻": "doublet"}, "in_ωB97M-V_eV": {"adiabatic ionisation energy, to NtBu⁺ (rearranged)": 6.0, "adiabatic electron affinity": 0.28}, "notes": ["NtBu⁺ has 1 stretched or broken C–C bond (2.60 Å) and 1 new C–N contact at a bonding distance (1.42 Å)."]}], "thresholds": [{"bond dissociation energy at 0 K": "Ta(NtBu)Br3 → TaBr3 + NtBu", "eV": {"ωB97M-V": 6.26, "PBE0-D3(BJ)": 6.25, "r²SCAN-D4": 6.27, "B2GP-PLYP-D3(BJ)": 6.85}, "agreement": "They agree on its sign, and span 0.60 eV (10% of ωB97M-V's).", "of_which_eV": {"zero-point": -0.13, "spin–orbit": -0.03}}, {"dissociative ionisation": "e⁻ + Ta(NtBu)Br3 → TaBr3 + NtBu⁺ (rearranged) + 2 e⁻", "eV": {"ωB97M-V": 12.26, "PBE0-D3(BJ)": 12.18, "r²SCAN-D4": 12.17, "B2GP-PLYP-D3(BJ)": 12.85}, "agreement": "They agree on its sign, and span 0.68 eV (6% of ωB97M-V's).", "of_which_eV": {"zero-point": -0.13, "spin–orbit": -0.03}, "dissociation_energy_of_Ta(NtBu)Br3⁺_into_these_in_ωB97M-V_eV": 3.24}, {"dissociative attachment": "e⁻ + Ta(NtBu)Br3 → TaBr3 + NtBu⁻", "eV": {"ωB97M-V": 5.98, "PBE0-D3(BJ)": 6.05, "r²SCAN-D4": 5.98, "B2GP-PLYP-D3(BJ)": 6.6}, "agreement": "They agree on its sign, and span 0.62 eV (10% of ωB97M-V's).", "of_which_eV": {"zero-point": -0.21, "spin–orbit": -0.03}, "dissociation_energy_of_Ta(NtBu)Br3⁻_into_these_in_ωB97M-V_eV": 7.47}]}, {"parts": [{"species": "Ta(NtBu)Br2", "name": "dibromo(tert-butylimido)tantalum", "spins": {"Ta(NtBu)Br2": "doublet", "Ta(NtBu)Br2⁺": "singlet", "Ta(NtBu)Br2⁻": "singlet"}, "in_ωB97M-V_eV": {"adiabatic ionisation energy": 7.63, "adiabatic electron affinity": 1.56}}, {"species": "Br", "name": "bromine atom", "spins": {"Br": "doublet", "Br⁺": "triplet", "Br⁻": "singlet"}, "in_ωB97M-V_eV": {"adiabatic ionisation energy": 11.71, "adiabatic electron affinity": 3.23}}], "thresholds": [{"bond dissociation energy at 0 K": "Ta(NtBu)Br3 → Ta(NtBu)Br2 + Br", "eV": {"ωB97M-V": 4.13, "PBE0-D3(BJ)": 4.26, "r²SCAN-D4": 4.32, "B2GP-PLYP-D3(BJ)": 4.42}, "agreement": "They agree on its sign, and span 0.29 eV (7% of ωB97M-V's).", "of_which_eV": {"zero-point": -0.04, "spin–orbit": -0.14}}, {"dissociative ionisation": "e⁻ + Ta(NtBu)Br3 → Ta(NtBu)Br2⁺ + Br + 2 e⁻", "eV": {"ωB97M-V": 11.76, "PBE0-D3(BJ)": 11.75, "r²SCAN-D4": 11.82, "B2GP-PLYP-D3(BJ)": 11.8}, "agreement": "They agree on its sign, and span 0.07 eV (1% of ωB97M-V's).", "of_which_eV": {"zero-point": -0.02, "spin–orbit": -0.15}, "dissociation_energy_of_Ta(NtBu)Br3⁺_into_these_in_ωB97M-V_eV": 2.74}, {"dissociative ionisation": "e⁻ + Ta(NtBu)Br3 → Ta(NtBu)Br2 + Br⁺ + 2 e⁻", "eV": {"ωB97M-V": 15.84, "PBE0-D3(BJ)": 16.01, "r²SCAN-D4": 16.13, "B2GP-PLYP-D3(BJ)": 16.09}, "agreement": "They agree on its sign, and span 0.29 eV (2% of ωB97M-V's).", "of_which_eV": {"zero-point": -0.04, "spin–orbit": -0.19}, "dissociation_energy_of_Ta(NtBu)Br3⁺_into_these_in_ωB97M-V_eV": 6.83}, {"dissociative attachment": "e⁻ + Ta(NtBu)Br3 → Ta(NtBu)Br2⁻ + Br", "eV": {"ωB97M-V": 2.57, "PBE0-D3(BJ)": 2.85, "r²SCAN-D4": 2.89, "B2GP-PLYP-D3(BJ)": 3.01}, "agreement": "They agree on its sign, and span 0.44 eV (17% of ωB97M-V's).", "of_which_eV": {"zero-point": -0.07, "spin–orbit": -0.19}, "dissociation_energy_of_Ta(NtBu)Br3⁻_into_these_in_ωB97M-V_eV": 4.06}, {"dissociative attachment": "e⁻ + Ta(NtBu)Br3 → Ta(NtBu)Br2 + Br⁻", "eV": {"ωB97M-V": 0.9, "PBE0-D3(BJ)": 1.0, "r²SCAN-D4": 0.99, "B2GP-PLYP-D3(BJ)": 1.19}, "agreement": "They agree on its sign, and span 0.29 eV (32% of ωB97M-V's).", "of_which_eV": {"zero-point": -0.04, "spin–orbit": 0.01}, "dissociation_energy_of_Ta(NtBu)Br3⁻_into_these_in_ωB97M-V_eV": 2.39}, {"ion pair": "e⁻ + Ta(NtBu)Br3 → Ta(NtBu)Br2⁺ + Br⁻ + e⁻", "eV": {"ωB97M-V": 8.53, "PBE0-D3(BJ)": 8.49, "r²SCAN-D4": 8.5, "B2GP-PLYP-D3(BJ)": 8.57}, "agreement": "They agree on its sign, and span 0.08 eV (1% of ωB97M-V's).", "of_which_eV": {"zero-point": -0.02, "spin–orbit": 0.0}}]}], "notes": ["Some or all of the channels that give an ion of TaBr3 are missing here, and they may need much less than those given."]}, "structures": [{"species": "Ta(NtBu)Br3", "spin": "singlet", "in_ωB97X-D3(BJ)": {"parts": [{"part": "Ta", "count": 1, "Hirshfeld_charge_e": 0.53}, {"part": "NtBu", "count": 1, "distances_Å": {"Ta–N": 1.732}, "Hirshfeld_charge_e": -0.14}, {"part": "Br", "count": 3, "distances_Å": {"Ta–Br": 2.437}, "Hirshfeld_charge_e": -0.13}], "angles_degrees": {"Br–Ta–Br": [112], "Br–Ta–N": [106, 107]}, "zero_point_energy_eV": 3.541, "atoms_Å": "Ta 0.000 0.000 0.000; C 0.847 3.807 -0.487; C 0.817 2.967 0.796; C 2.202 2.921 1.451; C -0.234 3.504 1.776; N 0.445 1.615 0.437; H 1.575 3.393 -1.202; H 1.132 4.846 -0.257; H -0.144 3.813 -0.967; H 2.183 2.285 2.350; H 2.946 2.508 0.752; H 2.521 3.933 1.745; H 0.010 4.537 2.070; H -1.232 3.498 1.313; H -0.270 2.881 2.683; Br 1.727 -1.461 0.907; Br -0.077 -0.061 -2.435; Br -2.183 -0.412 1.003"}}, {"species": "Ta(NtBu)Br3⁺", "spin": "doublet", "⟨S²⟩_in_ωB97M-V": 0.76, "starts_relaxed": {"by the learned potential": 24, "by DFT": 3}, "in_ωB97X-D3(BJ)": {"parts": [{"part": "Ta", "count": 1, "Hirshfeld_charge_e": 0.63, "Hirshfeld_spin": 0.09}, {"part": "NtBu", "count": 1, "distances_Å": {"Ta–N": 1.844}, "Hirshfeld_charge_e": 0.26, "Hirshfeld_spin": 0.8}, {"part": "Br", "count": 2, "distances_Å": {"Ta–Br": 2.377}, "Hirshfeld_charge_e": 0.02, "Hirshfeld_spin": 0.01}, {"part": "Br", "count": 1, "distances_Å": {"Ta–Br": 2.365}, "Hirshfeld_charge_e": 0.07, "Hirshfeld_spin": 0.09}], "angles_degrees": {"Br–Ta–Br": [110, 113, 114], "Br–Ta–N": [105, 107]}, "zero_point_energy_eV": 3.499, "atoms_Å": "Ta 0.000 0.000 0.000; C -0.071 4.070 0.020; C -0.109 3.030 1.150; C 1.243 3.085 1.967; C -1.298 3.214 2.105; N -0.084 1.730 0.632; H 0.796 3.911 -0.636; H -0.006 5.079 0.454; H -0.991 4.011 -0.581; H 1.245 2.337 2.772; H 2.107 2.937 1.306; H 1.284 4.093 2.405; H -1.245 4.210 2.568; H -2.245 3.139 1.551; H -1.287 2.454 2.900; Br -1.838 -1.184 0.931; Br 2.093 -0.822 0.734; Br -0.219 0.091 -2.364"}}, {"species": "Ta(NtBu)Br3⁻", "spin": "doublet", "⟨S²⟩_in_ωB97M-V": 0.76, "starts_relaxed": {"by the learned potential": 24, "by DFT": 3}, "in_ωB97X-D3(BJ)": {"parts": [{"part": "Ta", "count": 1, "Hirshfeld_charge_e": 0.36, "Hirshfeld_spin": 0.81}, {"part": "NtBu", "count": 1, "distances_Å": {"Ta–N": 1.767}, "Hirshfeld_charge_e": -0.39, "Hirshfeld_spin": -0.01}, {"part": "Br", "count": 2, "distances_Å": {"Ta–Br": 2.546}, "Hirshfeld_charge_e": -0.34, "Hirshfeld_spin": 0.09}, {"part": "Br", "count": 1, "distances_Å": {"Ta–Br": 2.517}, "Hirshfeld_charge_e": -0.29, "Hirshfeld_spin": 0.02}], "angles_degrees": {"Br–Ta–Br": [92, 117], "Br–Ta–N": [108, 113]}, "zero_point_energy_eV": 3.502, "atoms_Å": "Ta 0.000 0.000 0.000; C 3.054 -1.532 -1.883; C 3.040 -0.808 -0.527; C 3.825 0.509 -0.628; C 3.660 -1.708 0.555; N 1.682 -0.511 -0.174; H 2.590 -0.896 -2.653; H 2.466 -2.462 -1.821; H 4.083 -1.781 -2.195; H 3.805 1.036 0.339; H 4.877 0.329 -0.914; H 3.358 1.168 -1.377; H 3.088 -2.646 0.640; H 3.627 -1.201 1.532; H 4.710 -1.954 0.317; Br -0.144 2.461 -0.638; Br -0.994 -0.657 2.217; Br -1.274 -0.707 -2.089"}}], "notes_on_the_results": {"doubts": ["The singlet of TaBr3 lies too close to its triplet to be sure of its spin.", "The triplet of Ta(NtBu)Br2⁻ lies too close to its singlet to be sure of its spin.", "In ωB97M-V, Ta(NtBu)Br2⁻ is a mixture of spins (⟨S²⟩ is 0.21, against 0.00 for a pure singlet), and no energy is corrected for that."]}, "run_times": ["ωB97X-D3(BJ) relaxations of a neutral species, with its vibrations, and its single points in four functionals and with spin–orbit coupling, and its ions at that structure, its Hartree–Fock orbitals and its dipole in small fields, in PySCF, 2 runs (17 to 18 atoms): 2,032 to 2,171 s each on 16 vCPUs (AMD EPYC).", "search over the ions' shapes, conformers and spins, with the learned potential OrbMol-v2, 3 runs (14 to 18 atoms): 71 to 147 s each on 4 vCPUs (AMD EPYC).", "ωB97X-D3(BJ) relaxations of a cation, with its vibrations, and its single points in four functionals and with spin–orbit coupling, in PySCF, 2 runs (17 to 18 atoms): 844 to 2,385 s each on 16 vCPUs (AMD EPYC).", "ωB97X-D3(BJ) relaxations of an anion, with its vibrations, and its single points in four functionals and with spin–orbit coupling, in PySCF, 2 runs (17 to 18 atoms): 2,132 to 3,121 s each on 16 vCPUs (AMD EPYC, Intel Xeon).", "ωB97X-D3(BJ) relaxations of a neutral species, with its vibrations, and its single points in four functionals and with spin–orbit coupling, in PySCF (4 atoms): 926 s on 8 vCPUs (AMD EPYC).", "search over shapes, conformers and spins, with the learned potential OrbMol-v2 (14 atoms): 24 s on 4 vCPUs (AMD EPYC).", "ωB97X-D3(BJ) relaxations of a neutral species, with its vibrations, and its single points in four functionals and with spin–orbit coupling, and its ions at that structure, its Hartree–Fock orbitals and its dipole in small fields, in PySCF, 2 runs (1 to 14 atoms): 18 to 732 s each on 4 vCPUs (AMD EPYC).", "ωB97X-D3(BJ) relaxations of a cation, with its vibrations, and its single points in four functionals and with spin–orbit coupling, in PySCF, 2 runs (1 to 14 atoms): 17 to 588 s each on 4 vCPUs (AMD EPYC).", "ωB97X-D3(BJ) relaxations of an anion, with its vibrations, and its single points in four functionals and with spin–orbit coupling, in PySCF, 2 runs (1 to 14 atoms): 22 to 656 s each on 4 vCPUs (AMD EPYC)."]}